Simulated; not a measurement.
{"formula": "Nb8In", "space_group": "I4/mmm", "property": "phonon-limited electrical resistivity", "method": {"name": "Harmonic phonons and their coupling to the electrons by linear response in r²SCAN, without spin–orbit coupling, and then the Boltzmann equation, whose result our own script scales to the converged plasma energy", "program": "dft", "known_error": "In our tests it gave 0.35 to 1.6 times the measured resistivities of 37 compounds, and typically 0.85 times."}, "notes": ["The mesh of phonons stands for a supercell 17 Å wide. The electrons' smearing of 0.4 eV, with which the phonons were calculated, can hide a weak charge-density wave. For the sums over the Fermi surface, the phonons and their coupling were interpolated onto a much denser mesh.", "The resistivity that is given without an axis is the inverse of the conductivity's mean over directions, the mean free path is a mean too, and the plasma energy a root mean square.", "The mean free path isn't scaled to the converged plasma energy, and its convergence with the mesh for the Fermi surface wasn't checked. With an eighth of the points on the mesh for the Fermi surface, the resistivity comes out within 1%, and the wire's differs by under 1%. The full mesh's density of states is within 3% of the converged one. The phonons' own mesh wasn't refined.", "In our tests on 20 superconductors, λ in r²SCAN was typically 1.5 times the value inferred from experiment."], "caution": "Some of these results are doubtful; see the notes after them.", "values": {"resistivity_300K_microohm_cm": 51, "resistivity_by_axis_300K_microohm_cm": {"a": 91, "c": 27}, "resistivity_rise_300K_percent_per_K": 0.36, "resistivity_77K_microohm_cm": 8.8, "resistivity_of_8nm_wire_along_best_of_three_axes_300K_microohm_cm": 32, "current_weighted_mean_free_path_300K_nm": 2.1, "drude_lifetime_300K_fs": 4.7, "electronic_thermal_conductivity_by_wiedemann_franz_300K_W_per_m_K": 14, "plasma_energy_eV": 4.5, "plasma_energy_by_axis_eV": {"a": 3.5, "c": 6.0}, "root_mean_square_fermi_speed_1e6_m_per_s": 0.38, "states_of_both_spins_at_fermi_level_per_eV_per_atom": 1.01, "electron_phonon_coupling_lambda": 1.0, "transport_electron_phonon_coupling": 0.95, "phonon_energy_below_which_half_of_the_transport_coupling_lies_meV": 15, "phonon_energy_below_which_half_of_the_resistivity_at_77K_lies_meV": 13}, "structure": {"cell": {"a": 9.907, "c": 3.383}, "sites": [["Nb", "8h", 0.329, 0.329, 0], ["Nb", "8i", 0.3344, 0, 0], ["In", "2a", 0, 0, 0]], "relaxed_in": "r²SCAN", "starting_structure": "a calculated one from the Alexandria database"}, "ground_state": {"method": "r²SCAN", "program": "dft", "energy_above_hull_meV_per_atom": 27, "magnetic_order": "none"}, "notes_on_the_results": {"notes": ["In μΩ cm, the resistivity is 1207 times the transport coupling, λ_tr, over the square of the plasma energy in eV, times 0.97 for how fully 300 K excites the phonons, and times 0.94 for the rest: the current favours the states that scatter least, and the bands change within kT of the Fermi level. The rise with temperature and the value at 77 K are by Ziman's formula, which at 77 K lay 10 to 80% above the full Boltzmann equation in our tests.", "The mean free path is so short that a real crystal's resistivity would begin to saturate, below the value given. The wire is a square one along c, the best of three directions at right angles, whose walls scatter every electron diffusely. Wires in other directions may differ: in our two tests on cubic metals, they gave up to 7% more in NiAl, and about twice as much in ReO₃."]}, "run_times": {"this_property": ["r²SCAN single point, 2 runs (9 atoms): 5 s (81 k-points) and 24 s (648 k-points) on 4 vCPUs (Intel Xeon).", "r²SCAN relaxation (9 atoms, 375 k-points, 2 steps): 8 s on 16 vCPUs (Intel Xeon).", "r²SCAN DFPT electron–phonon coupling with its ground state, Boltzmann resistivity and Eliashberg equations (9 atoms, 192 k-points, 24-point q-mesh, 3,000-point fine k- and q-mesh): 14 min on 60 vCPUs (Intel Xeon).", "Together these used 14 vCPU-hours."]}}